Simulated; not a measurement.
{"formula": "Cu4Al", "space_group": "I4/m", "property": "relaxed structure and formation energy", "method": {"name": "r²SCAN", "program": "dft", "known_error": "On alloys and other crystals with few anions or none in our tests, it missed measured formation enthalpies by 0.05 eV per atom and volumes by 1.5% on average. Its competing phases and elements may have used any of our builds. Put on one zero, their energies agreed within 0.13 meV per atom in nine of ten, but about one magnetic run in fifty ended in another state."}, "notes": ["A learned potential took the relaxation's first steps, and DFT finished it. No distortion of lower symmetry was looked for, except any that an order of spins or orbitals brings, so the crystal may be unstable against one.", "The hull is built from a list of measured and predicted phases of these elements, in the same method. Most of those were relaxed by a learned potential and then loosely by DFT, which in a few left the potential's cell as it was.", "In our tests the cohesive energies of 22 transition metals missed by 0.4 eV per atom on average, and a compound carries its elements' errors in proportion.", "The states at the Fermi level are averaged over about 0.1 eV.", "The formation energy is relative to fcc Cu and fcc Al."], "structure": {"cell": {"a": 5.761, "c": 3.595}, "sites": [["Cu", "8h", 0.1979, 0.3988, 0], ["Al", "2a", 0, 0, 0]], "relaxed_in": "r²SCAN", "before_relaxation": {"source": "a calculated one from the Alexandria database", "space_group": "C2/m", "cell": {"a": 8.055, "b": 3.707, "c": 5.677, "beta": 133.05}, "sites": [["Cu", "4i", 0.199, 0, 0.5979], ["Cu", "4i", 0.3984, 0, 0.2], ["Al", "2a", 0, 0, 0]]}}, "values": {"formation_energy_eV_per_atom": -0.157, "energy_above_hull_meV_per_atom": 6, "cohesive_energy_eV_per_atom": 3.99, "band_gap_eV": 0.0, "states_at_fermi_level_per_eV_per_atom": 0.28, "unenhanced_sommerfeld_coefficient_mJ_per_K2_per_mol_of_atoms": 0.66, "density_g_per_cm3": 7.83, "volume_Å3_per_atom": 11.93, "magnetic_order": "none", "dimensions_of_bonding": 3, "is_polar": false, "nearest_neighbours_Å": {"Cu–Cu": 2.55, "Cu–Al": 2.56}, "neighbours": {"Cu": "9 Cu (4 at 2.55, 3 at 2.56 and 2 at 2.60 Å) and 3 Al (1 at 2.56 and 2 at 2.57 Å) [cuboctahedron]", "Al": "12 Cu (4 at 2.56 and 8 at 2.57 Å) [cuboctahedron]"}, "shortest_distances_of_other_pairs_Å": {"Al–Al": 3.59}, "lowest_mixture_of_other_formulas": [{"formula": "Cu10Al3", "space_group": "P6_3/m", "share_of_atoms": 0.52, "formation_energy_eV_per_atom": -0.188, "structure_is_by_analogy": true}, {"formula": "Cu5Al", "space_group": "P-62m", "share_of_atoms": 0.48, "formation_energy_eV_per_atom": -0.137, "structure_is_from": "Alexandria"}], "energy_above_that_mixture_meV_per_atom": 6}, "notes_on_the_results": {"notes": ["The crystal's relaxation began in space group C2/m with 5 atoms in the primitive cell, and ended within 0.03 Å of the higher symmetry of space group I4/m.", "Another structure of this formula, one built by analogy with a form of CuAu₃Al, in space group P2_1/m, lies 5 meV per atom below the crystal, which counts as a tie, and has nearly the same volume.", "No lower state came from starting with parallel spins."]}, "run_times": {"relaxation_and_ground_state": ["The learned potential PET-MAD, first guess at the structure, which DFT may not use (5 atoms): 16 s on 4 vCPUs (AMD EPYC).", "r²SCAN single point, 5 runs (5 atoms): from 7 s (648 k-points, light settings) to 10 s (648 k-points, spin-polarised, light settings) on 4 vCPUs, summing to 44 s.", "r²SCAN relaxation (5 atoms, 640 k-points, 10 steps): 7 s on 16 vCPUs (AMD EPYC).", "r²SCAN single point with band energies (5 atoms, 768 k-points, bands at 537 k-points): 13 s on 4 vCPUs (AMD EPYC).", "Together these used 6.7 vCPU-minutes."]}}